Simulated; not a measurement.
{"film": "amorphous In–Zn oxide (In:Zn = 1:3)", "defect": "an oxygen vacancy", "method": "Plane-wave PAW DFT in VASP 6.6.1, with the potentials In_d, Ga_d_GW, Zn, O and H, at 450 eV, in a periodic amorphous cell of about 72 metal atoms, made self-consistent at the one k-point (¼, ¼, ¼). Each run begins with a rough one in PBEsol, which in a charged cell gives a BRMIX warning, as it starts from neutral atoms. Every run is a single point at a structure that r²SCAN relaxed in our DFT code, in a cell that a learned potential had quenched. A defect's structure is a minimum from a search about one site. It needn't be the lowest there, nor its charge the stable one. The cell has one defect for about 100 O, and a uniform background cancels any charge. Its O are matched to the perfect film's by the least movement, which also names any vacant site, and a distance from the defect is from the nearest of that site and its H. r²SCAN and LAK are meta-GGAs, and HSE06 is a screened hybrid. A hyperfine coupling, as ESR or ENDOR sees it, is between the cell's one unpaired electron and a nucleus, with the atoms at rest, scalar relativity and no spin–orbit coupling. It has an isotropic (Fermi contact) part and a dipolar one, and its principal values include both. The core's polarisation is included for O, and left out for the metals. The nuclear g-factors are 5.586 for ¹H, −0.758 for ¹⁷O, 1.231 for ¹¹⁵In, 1.344 for ⁶⁹Ga and 0.350 for ⁶⁷Zn, from PySCF's table. An atom's spin is that within its own sphere, so the atoms' spins add up to less than one, and H's small sphere holds only about 37% of a neutral H atom's. The spread is the share of the atoms over which the spin lies, by the participation ratio of their spins' sizes. The pattern's standard deviation is that in field of all the ESR lines together, resolved splittings included, from the couplings of all the cell's In, Ga and H, taken as those isotopes, over all directions, at a g of 2 and in a much greater field. It isn't one line's width, and where one nucleus gives most of it, ESR may see separate lines. In, Ga and Zn count as bonded to O within 2.65, 2.35 and 2.5 Å, and to H within 2.45, 2.2 and 2.25, and H to O within 1.3.", "film's_making": "The film is modelled by 7 cubic, periodic and stoichiometric cells of 153 atoms, with no surface and no hydrogen of their own. A learned potential cooled each from a melt, at 30 K/ps from 1,900 to 700 K, at no pressure. Most compositions were cooled more slowly, but those like this one then tend to crystallise. 3 more of this film's cells were dropped for beginning to crystallise. r²SCAN relaxed the cells to zero pressure, though a cube keeps a shear stress of about 1 GPa, and aged them: it put a vacancy (neutral, and +2) or a proton at each O, or a hydride beside each metal atom, relaxed, undid that and relaxed again, and kept any form that was over 0.04 eV lower with no O–O or metal–metal bond. A wider search can still find lower ones. A sputtered or ALD film isn't made so, and its structure may differ.", "known_errors": "Such a form is almost never the stable one, and many sites have none. Of about 2,100, 99% lay over the mean of the two neighbouring charges in HSE06, and a neutral H atom by 1.7 to 3.2 eV. In eight small radicals in r²SCAN, each element's largest principal values were on average within 3% of those of PySCF with all electrons. In another, whose spin lies in a p orbital of O, r²SCAN's isotropic part there was 50% too large, and HSE06's 4%. At a Zn with spin in its d shell, the core's term that is left out can exceed the isotropic coupling. In six defects' cells in r²SCAN, four k-points moved the largest isotropic coupling by at most 3%, though in three the gap closed, so a larger cell, which wasn't tried, might not hold the electron so. LAK's and HSE06's values are at r²SCAN's structure, and would differ at their own. No second code has repeated a film.", "lab_check": "Against the largest principal values at ten nuclei, of interstitial Zn in ZnSe, H in CaF₂, muonium in MgO and the radicals ZnH, GaO and InO, HSE06's median miss was 5%, with eight within 30%, which passes our bars of 15% and three quarters. r²SCAN's was 5%, and LAK's 6%. But the only Ga and In among them, in GaO and InO, were 46 and 68% too small in HSE06, 30 and 44% in r²SCAN, and 10 and 12% in LAK. We found no measured coupling of a vacancy, or in a film.", "series": "Hyperfine couplings: oxygen vacancies in amorphous In–Zn oxide (In:Zn = 1:3)", "cell": {"name": "cell 2, site 122", "atoms_with_no_defect": "In18 Zn54 O81", "side_Å": 12.27, "film's_density_g/cm³": 6.03}, "charge": "+1", "metals_about_the_vacant_site_in_the_perfect_film": "In2Zn2", "atoms_within_4_Å_of_the_defect_or_described_below,_by_their_numbers_in_this_cell,_xyz_in_Å": "the vacant site: 0.00 0.00 0.00; In 17: 0.53 -0.80 1.48; Zn 66: 1.65 0.05 -1.57; O 144: 0.56 2.01 -1.45; In 1: 0.08 2.50 0.71; O 95: -1.61 -0.91 1.99; O 114: -1.95 1.91 0.75; O 78: 1.56 -1.91 -1.44; O 99: 2.10 1.95 0.99; O 103: -1.21 -0.50 -2.82; Zn 62: -2.44 -1.23 -1.57; Zn 25: -3.00 0.22 1.26; O 93: 0.17 -2.94 1.43; Zn 20: 0.05 -1.92 -2.77; Zn 59: -0.28 1.22 -3.14; O 148: 2.72 -1.27 1.56; O 94: 1.16 0.13 3.26; Zn 22: 0.62 -3.52 -0.45; Zn 64: -1.86 -2.79 1.35; Zn 28: -2.92 1.99 -0.97; O 98: 3.50 0.44 -1.09; O 134: -3.70 -0.18 -0.49; Zn 24: 3.06 0.64 2.27; O 137: 1.55 0.54 -3.54; O 141: -2.76 -2.73 -0.36; In 9: 3.56 -2.76 -2.23; In 5: 0.41 -4.15 3.22", "about_this_form": ["In r²SCAN this form's highest filled level lies over the conduction edge or within 0.6 eV of it, so in a larger cell the band may take its electrons."], "electrons": "one more than O²⁻, OH⁻, H⁻ and H₂ need", "spin's_spread": {"r²SCAN": 0.051, "LAK": 0.045, "HSE06": 0.038}, "atom_with_the_most_spin_in_its_sphere": {"r²SCAN": "In 17", "LAK": "In 17", "HSE06": "In 17"}, "nuclei,_which_are_any_H_and_the_atoms_with_the_most_spin_or_contact_density": [{"nucleus": "¹¹⁵In of atom 17", "neighbours": "O at 2.12, 2.16, 2.21 and 2.24 Å; nearest metal Zn at 3.02 Å", "from_the_defect_Å": 1.76, "in_the_perfect_film": "O at 2.07, 2.09, 2.12, 2.14 and 2.17 Å; nearest metal Zn at 3.05 Å", "moved_from_there_Å": 0.4, "spin_in_s,_p_and_d": {"r²SCAN": "0.128 0.083 0.002", "LAK": "0.142 0.094 -0.001", "HSE06": "0.155 0.084 0.004"}, "isotropic_coupling_MHz": {"r²SCAN": 3999, "LAK": 4260, "HSE06": 4388}, "principal_values_MHz": {"r²SCAN": [3914, 3918, 4165], "LAK": [4163, 4170, 4447], "HSE06": [4295, 4300, 4569]}}, {"nucleus": "¹⁷O of atom 95", "neighbours_(and_how_many_O_each_metal_has)": "Zn at 1.94 Å (4 O), Zn at 1.97 Å (4 O), Zn at 2.00 Å (4 O), In at 2.21 Å (4 O)", "from_the_defect_Å": 2.72, "in_the_perfect_film": "Zn at 1.95 Å (4 O), Zn at 1.96 Å (4 O), Zn at 2.04 Å (4 O), In at 2.14 Å (5 O)", "moved_from_there_Å": 0.23, "spin_in_s,_p_and_d": {"r²SCAN": "0.007 0.056 0.000", "LAK": "0.007 0.061 0.000", "HSE06": "0.007 0.056 0.000"}, "isotropic_coupling_MHz": {"r²SCAN": -58.8, "LAK": -61.5, "HSE06": -62.7}, "principal_values_MHz": {"r²SCAN": [-47.8, -48.1, -80.5], "LAK": [-50.4, -50.8, -83.4], "HSE06": [-51.3, -51.5, -85.2]}}, {"nucleus": "¹⁷O of atom 148", "neighbours_(and_how_many_O_each_metal_has)": "Zn at 2.01 Å (4 O), Zn at 2.03 Å (4 O), Zn at 2.06 Å (5 O), In at 2.24 Å (4 O), Zn at 2.29 Å (5 O)", "from_the_defect_Å": 3.38, "in_the_perfect_film": "Zn at 2.00 Å (4 O), Zn at 2.01 Å (4 O), Zn at 2.04 Å (5 O), In at 2.17 Å (5 O)", "moved_from_there_Å": 0.19, "spin_in_s,_p_and_d": {"r²SCAN": "0.004 0.035 0.000", "LAK": "0.004 0.038 0.000", "HSE06": "0.005 0.036 0.000"}, "isotropic_coupling_MHz": {"r²SCAN": -37.5, "LAK": -38.7, "HSE06": -41.6}, "principal_values_MHz": {"r²SCAN": [-30.5, -30.7, -51.2], "LAK": [-31.6, -31.8, -52.7], "HSE06": [-34.3, -34.4, -56.1]}}, {"nucleus": "⁶⁷Zn of atom 66", "neighbours": "O at 1.94, 1.97, 2.03 and 2.24 Å; nearest metal Zn at 2.75 Å", "from_the_defect_Å": 2.28, "in_the_perfect_film": "O at 1.89, 1.94 and 1.94 Å; nearest metal Zn at 3.00 Å", "moved_from_there_Å": 0.75, "spin_in_s,_p_and_d": {"r²SCAN": "0.004 0.004 0.005", "LAK": "0.002 0.004 0.007", "HSE06": "0.004 0.005 0.004"}, "isotropic_coupling_MHz": {"r²SCAN": 17.1, "LAK": 10.9, "HSE06": 18.2}, "principal_values_MHz": {"r²SCAN": [15.0, 16.3, 20.0], "LAK": [8.6, 9.9, 14.3], "HSE06": [16.1, 17.2, 21.2]}}, {"nucleus": "¹¹⁵In of atom 1", "neighbours": "O at 2.10, 2.10, 2.12, 2.21 and 2.27 Å; nearest metal Zn at 3.26 Å", "from_the_defect_Å": 2.6, "in_the_perfect_film": "O at 2.11, 2.11, 2.15, 2.25, 2.38 and 2.40 Å; nearest metal In at 3.32 Å", "moved_from_there_Å": 0.24, "spin_in_s,_p_and_d": {"r²SCAN": "0.003 0.002 0.003", "LAK": "0.001 0.001 0.004", "HSE06": "0.004 0.003 0.004"}, "isotropic_coupling_MHz": {"r²SCAN": 82, "LAK": 38, "HSE06": 97}, "principal_values_MHz": {"r²SCAN": [76, 77, 93], "LAK": [32, 33, 51], "HSE06": [90, 91, 111]}}, {"nucleus": "¹¹⁵In of atom 5", "neighbours": "O at 2.09, 2.13, 2.14, 2.16 and 2.17 Å; nearest metal Zn at 3.05 Å", "from_the_defect_Å": 5.27, "in_the_perfect_film": "O at 2.09, 2.12, 2.13, 2.14 and 2.16 Å; nearest metal Zn at 3.04 Å", "moved_from_there_Å": 0.06, "spin_in_s,_p_and_d": {"r²SCAN": "0.002 0.002 0.000", "LAK": "0.002 0.002 0.000", "HSE06": "0.003 0.002 0.000"}, "isotropic_coupling_MHz": {"r²SCAN": 74.5, "LAK": 60.7, "HSE06": 72.7}, "principal_values_MHz": {"r²SCAN": [72.5, 72.9, 78.2], "LAK": [58.6, 58.9, 64.5], "HSE06": [70.6, 70.8, 76.8]}}, {"nucleus": "¹¹⁵In of atom 9", "neighbours": "O at 2.05, 2.09, 2.13, 2.31 and 2.45 Å; nearest metal Zn at 2.96 Å", "from_the_defect_Å": 5.03, "in_the_perfect_film": "O at 2.04, 2.09, 2.12, 2.20 and 2.46 Å; nearest metal Zn at 2.95 Å", "moved_from_there_Å": 0.09, "spin_in_s,_p_and_d": {"r²SCAN": "0.002 0.000 0.001", "LAK": "0.002 0.001 0.001", "HSE06": "0.002 0.001 0.001"}, "isotropic_coupling_MHz": {"r²SCAN": 77.1, "LAK": 57.9, "HSE06": 60.5}, "principal_values_MHz": {"r²SCAN": [75.6, 76.0, 79.7], "LAK": [56.2, 56.6, 61.0], "HSE06": [58.9, 59.3, 63.2]}}], "ESR_pattern's_standard_deviation_mT": {"whole": {"r²SCAN": 410.9, "LAK": 437.5, "HSE06": 450.7}, "without_the_nucleus_that_adds_most": {"r²SCAN": 17.2, "LAK": 12.2, "HSE06": 16.2}}, "run_times": ["r²SCAN single point with spin, and hyperfine couplings, in VASP (152 atoms): 1,688 s on 16 vCPUs (AMD EPYC).", "LAK single point with spin, and hyperfine couplings, in VASP (152 atoms): 1,656 s on 16 vCPUs (AMD EPYC).", "HSE06 single point with spin, and hyperfine couplings, in VASP (152 atoms): 2,774 s on 32 vCPUs (Intel Xeon)."]}